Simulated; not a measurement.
{"formula": "In2S5", "space_group": "Cc", "property": "lattice thermal conductivity", "of": {"temperature_K": 300}, "method": {"name": "the phonons' Boltzmann equation with three-phonon, four-phonon and isotope scattering, and wave-like tunnelling between branches, on forces from r²SCAN+rVV10", "program": "The DFT code, phono3py 4.13 and FourPhonon 1.3, with our own scripts for the force constants", "known_error": "In our test of r²SCAN near 300 K on 7 crystals with such strongly damped phonons, it was typically a factor of 1.4 from the measured value, and mostly too low."}, "notes": ["The conductivity is a mean over directions, for the perfect lattice as it is at 0 K, whether or not that survives to this temperature.", "The force constants were fitted to the forces in 142 randomly displaced supercells, with Born charges found by perturbation theory with r²SCAN.", "The strongest bonds set the cubic forces' share, which says little of a loosely held atom.", "The carriers' medians are weighted by the heat that each mode carries, and that of the free path needn't be the product of the other two. These medians follow whichever modes still carry the heat, so more scattering can raise them.", "The carriers' speed along a direction is only its part that way, and the figures that name no direction are of the mean.", "Branches are counted from the lowest at each wavevector.", "The phonons' mesh has 450 wavevectors, and a listed mode's share of the heat is that of all its equivalent wavevectors together. The modes nearest Γ also stand for the longer waves that the mesh misses, so their shares, and those of the lowest frequencies, depend on the mesh. The four-phonon rates are sampled at random, so the lifetime and share of a mode that is scattered mostly that way can be far off.", "Tunnelling between branches is in the conductivity, and is left out of the shares of the heat and of the medians.", "The grains' walls are taken to scatter every phonon. The values by axis within one grain have the bulk crystal's tunnelling.", "An element's sites are numbered in the order in which the structure lists them.", "Wavevectors q are in the reciprocal axes of the conventional cell.", "The remaining notes are on the crystal's structure and ground state.", "The gap in r²SCAN+rVV10 is typically 20 to 30% too narrow, by our tests."], "caution": "Some of these results are doubtful; see the notes after them.", "structure": {"cell": {"a": 3.98, "b": 14.93, "c": 11.157, "beta": 94.26}, "sites": [["In", "4a", 0, 0.0127, 0], ["In", "4a", 0.0507, 0.3765, 0.7427], ["S", "4a", 0.0512, 0.0199, 0.2612], ["S", "4a", 0.1035, 0.3167, 0.1374], ["S", "4a", 0.3729, 0.3509, 0.9906], ["S", "4a", 0.4358, 0.2819, 0.2788], ["S", "4a", 0.4979, 0.1122, 1.0104]], "relaxed_in": "r²SCAN+rVV10", "starting_structure": "a guess, made by putting other elements into another crystal's structure, and relaxing or resizing it with learned potentials"}, "values": {"conductivity_W_per_m_K": 0.77, "conductivity_by_axis_W_per_m_K": {"a": 1.1, "b": 0.5, "c": 0.73}, "isotopically_pure_conductivity_W_per_m_K": 0.77, "conductivity_in_100_nm_grains_W_per_m_K": 0.69, "conductivity_by_axis_within_one_100_nm_grain_W_per_m_K": {"a": 0.98, "b": 0.42, "c": 0.66}, "frequency_below_which_heat_is_carried_in_100_nm_grains_cm-1": {"50%": 46, "90%": 124}, "percent_of_heat_by_the_lowest_three_branches_in_100_nm_grains": 50, "lattice_thermal_diffusivity_mm2_per_s": 0.49, "isochoric_heat_capacity_MJ_per_m3_K": 1.59, "heat_carriers": {"median_free_path_nm": 6.8, "median_speed_km_per_s": 1.6, "median_lifetime_ps": 4.5, "percent_of_heat_capacity_that_carries_half_the_heat": 1.3}, "heat_carriers_along_the_best_direction": {"median_speed_km_per_s": 1.2, "median_lifetime_ps": 2.8, "percent_of_heat_capacity_that_carries_half_the_heat": 2.0}, "heat_carriers_along_the_worst_direction": {"median_speed_km_per_s": 1.3, "median_lifetime_ps": 8.8, "percent_of_heat_capacity_that_carries_half_the_heat": 0.21}, "frequency_below_which_heat_is_carried_cm-1": {"50%": 39, "90%": 117}, "percent_of_heat_by_frequency_cm-1": {"0 to 25": 31, "25 to 50": 29, "50 to 75": 10, "75 to 100": 12, "100 to 125": 8, "125 to 150": 2, "150 to 175": 0, "175 to 200": 0, "200 to 225": 1, "over 225": 5}, "percent_of_heat_by_branch": {"1": 19, "2": 23, "3": 13, "4": 5, "5": 3, "6": 2, "7 to 42": 34}, "modes_that_carry_the_most_heat": [{"branch": 1, "at": "q = (0, 1/3, 0)", "equivalent_wavevectors": 2, "frequency_cm-1": 12, "speed_km_per_s": 1.6, "lifetime_ps": 56, "percent_of_heat": 2.8}, {"branch": 1, "at": "q = (1/15, 0, 0)", "equivalent_wavevectors": 2, "frequency_cm-1": 8, "speed_km_per_s": 1.6, "lifetime_ps": 77, "percent_of_heat": 2.7}, {"branch": 3, "at": "q = (1/15, 0, 0)", "equivalent_wavevectors": 2, "frequency_cm-1": 21, "speed_km_per_s": 3.5, "lifetime_ps": 13, "percent_of_heat": 2.3}, {"branch": 3, "at": "q = (0, 1/3, 0)", "equivalent_wavevectors": 2, "frequency_cm-1": 24, "speed_km_per_s": 3.0, "lifetime_ps": 11, "percent_of_heat": 2.0}, {"branch": 2, "at": "q = (0, 0, 1/5)", "equivalent_wavevectors": 2, "frequency_cm-1": 14, "speed_km_per_s": 2.2, "lifetime_ps": 26, "percent_of_heat": 2.0}, {"branch": 2, "at": "q = (0, 1/3, 1/5)", "equivalent_wavevectors": 4, "frequency_cm-1": 18, "speed_km_per_s": 1.9, "lifetime_ps": 17, "percent_of_heat": 1.9}, {"branch": 2, "at": "q = (1/15, 1/3, −1/5)", "equivalent_wavevectors": 4, "frequency_cm-1": 23, "speed_km_per_s": 2.0, "lifetime_ps": 14, "percent_of_heat": 1.6}, {"branch": 2, "at": "q = (1/15, 1/3, 0)", "equivalent_wavevectors": 4, "frequency_cm-1": 20, "speed_km_per_s": 1.9, "lifetime_ps": 13, "percent_of_heat": 1.4}], "heat_capacity_weighted_anharmonic_linewidth_percent_of_frequency": 4.6, "that_linewidth_without_four_phonon_scattering_percent": 3.1, "cubic_forces_at_classical_thermal_displacements_percent_of_harmonic": 19, "four_phonon_percent_of_heat_carrying_phonons_scattering": 23, "tunnelling_percent_of_conductivity": 21}, "ground_state": {"method": "r²SCAN+rVV10", "program": "dft", "energy_above_hull_meV_per_atom": 73, "magnetic_order": "none"}, "notes_on_the_results": {"notes": ["The conductivity would be 30% higher without four-phonon scattering, and 1% lower in the relaxation-time approximation.", "Our own correction for the longest sound waves, which phono3py's mesh samples poorly, gives 10% of the conductivity.", "Tunnelling isn't calculated again for the mean values without four-phonon scattering, with one isotope of each element and in grains, but is held at 0.16 W/(m K).", "By the fitted force constants, the lowest optical mode at Γ is 35 cm⁻¹, with 83% of its kinetic energy on In (68% on In1 and 16% on In2) and 17% on S; and the lowest mode of the waves that double the cell, at q = (0, 0, 1/2), is 26 cm⁻¹, with 62% of its kinetic energy on In (36% on In1 and 26% on In2) and 38% on S. Under 40 cm⁻¹ the fit can be off by tens of cm⁻¹, and can hide a weak instability.", "At 300 K its phonons are strongly damped. Heat then also shifts their frequencies, which is left out, and can change the value by a third or more.", "A separate calculation of its harmonic spectrum, by frozen waves, found no imaginary mode at its own wavevectors.", "The remaining notes are on the crystal's structure and ground state.", "The crystal's strongest bonds, judged by their lengths, formed layers before its relaxation, and now form a three-dimensional network.", "Learned potentials relaxed some other structures of this formula and put them higher, and DFT didn't calculate them, so one may still be lower."]}, "run_times": {"this_property": ["Drawing of randomly displaced supercells: 2 s on 4 vCPUs (Intel Xeon).", "r²SCAN+rVV10 single point, 146 runs: from 8 s (56 atoms, 4 k-points) to 43 s (70 atoms, 2×2×2 k-mesh) on 16 vCPUs, summing to 38 min.", "r²SCAN DFPT permittivity and Born charges with their ground state (14 atoms, 96 k-points, further k-points of its own for the field's response): 47 s on 16 vCPUs (AMD EPYC).", "phono3py and FourPhonon, phonon Boltzmann transport with three-phonon scattering and randomly sampled four-phonon processes, after a fit of force constants to given forces (14 atoms, 450 three-phonon q-points): 8.2 min on 16 vCPUs (AMD EPYC).", "Together these used 13 vCPU-hours."]}}